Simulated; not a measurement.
{"formula": "Tb2RhSi3", "space_group": "P6_3/mmc", "property": "electric field gradients and quadrupole couplings", "method": {"name": "r²SCAN", "program": "our DFT code", "known_error": "In our tests on 74 crystals, 83 quadrupole couplings of various elements lay typically 10% from the measured ones, and within 25% four times in five, though small ones can be far off."}, "notes": ["The gradients are for atoms at rest. Vzz is the tensor's principal value of largest size. A site's number counts its element's sites in the structure's order.", "In our tests on five metals of lanthanides with 4f in the core, each relaxed in both codes, our DFT code's and VASP's gradients at atoms other than the lanthanide and Pt differed by up to a quarter, and small ones and their asymmetries by more.", "The remaining notes are on the crystal's structure and ground state.", "Tb is calculated as trivalent, with its 4f electrons held in the core, so their moment and levels are left out. Its PAW file is pslibrary's, regenerated with an added f projector that was set by agreement with VASP."], "caution": "Some of these results are doubtful; see the notes after them.", "structure": {"cell": {"a": 8.147, "c": 7.971}, "sites": [["Tb", "2b", 0, 0, 0.25], ["Tb", "6h", 0.493, 0.986, 0.25], ["Rh", "4f", "1/3", "2/3", 0.5284], ["Si", "12k", 0.1671, 0.3342, 0.0003]], "relaxed_in": "r²SCAN", "starting_structure": "a calculated one from the Materials Project"}, "values": {"sites": {"Tb1": {"Vzz_1e21_V_per_m2": null}, "Tb2": {"Vzz_1e21_V_per_m2": null}, "Rh": {"Vzz_1e21_V_per_m2": 11.3, "asymmetry": 0.0, "Vzz_axis": "along c"}, "Si": {"Vzz_1e21_V_per_m2": -1.93, "asymmetry": 0.44}}}, "ground_state": {"method": "r²SCAN", "program": "our DFT code", "energy_above_hull_meV_per_atom": 0, "magnetic_order_without_4f_moments": "none"}, "notes_on_the_results": {"notes": ["In 10²¹ V/m², Vzz comes out as +1.74 (asymmetry 0.00) at Tb1 and +10.6 (asymmetry 0.23) at Tb2. That isn't given as a value, since the 4f electrons are frozen as a round shell, which leaves out their own gradient.", "By Löwdin's projections, Rh's d orbitals hold 8.46 electrons, and dxy + dx²−y² − (dxz + dyz)/2 − dz² is −0.10, with z along the axis of Vzz. These counts move charge from anions to cations, so they compare only between sites with like neighbours, and to about 0.03 electron. A positive imbalance makes Vzz more positive, but uneven p orbitals, which aren't counted, often outweigh it.", "At Si, a coarser mesh of k-points may change the gradient by up to a quarter, or by 0.04 × 10²¹ V/m² where it is small."]}, "run_times": {"this_property": ["Our DFT code, r²SCAN single point with electric field gradients, 2 runs (24 atoms): 13 s (252 k-points) and 23 s (8×8×8 k-mesh) on 16 vCPUs (AMD EPYC).", "Our DFT code, r²SCAN single point (24 atoms, 252 k-points): 19 s on 16 vCPUs (AMD EPYC).", "Together these used 15 vCPU-minutes."]}}